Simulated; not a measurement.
{"formula": "Ni3V2O8", "space_group": "Cmce", "property": "the elastic constants, and the bulk, shear and Young's moduli", "method": {"name": "small strains, starting from the crystal as relaxed in PBE", "program": "our DFT code", "run_in": "PBE", "as_run": ["Our DFT code strained the relaxed crystal, in PBE."], "in_general": "The cell is strained slightly along each independent direction, its atoms are relaxed, and the elastic constants are read from the stresses, in the ground state's own method and magnetic order. The moduli are Hill's means for a dense polycrystal at 0 K. They say how a perfect crystal gives at first, and nothing of when it yields or breaks. Our DFT code, VASP or ABINIT gives the forces and stresses, and our own scripts fit the constants to them. Outside our DFT code they also relax the atoms, and they correct VASP's stress for its cutoff."}, "notes": ["Our DFT code strained the relaxed crystal, in PBE."], "structure": {"cell": {"a": 5.922, "b": 11.477, "c": 8.259}, "sites": [["Ni", "4a", 0, 0, 0], ["Ni", "8e", 0.25, 0.13, 0.25], ["V", "8f", 0, 0.1245, 0.6175], ["O", "8f", 0, -0.0009, 0.245], ["O", "8f", 0, 0.247, 0.2289], ["O", "16g", 0.2359, 0.1178, 0.4963]], "relaxed_in": "PBE", "starting_structure": "a measured one from the Crystallography Open Database"}, "values": {"bulk_modulus_in_GPa": 131, "shear_modulus_in_GPa": 62, "Young's_modulus_in_GPa": 162}, "notes_on_the_results": {"notes": ["Elastic constants in GPa (atoms relaxed under strains of about 1%, x along a and y in the plane of a and b, averaged over magnetic domains): C₁₁ = 204, C₁₂ = 86.7, C₁₃ = 88.8, C₂₂ = 226, C₂₃ = 90.9, C₃₃ = 216, C₄₄ = 59.2, C₅₅ = 67.9, C₆₆ = 59.0.", "A polycrystal, by Hill's mean: bulk modulus 131 GPa, shear modulus 62.4 GPa, Young's modulus 162 GPa, Poisson's ratio 0.29."]}, "run_times": {"this_calculation": ["Our DFT code, PBE relaxation in a fixed cell for the elastic constants, 9 runs (26 atoms, 192 k-points, spin-polarised): from 34 s (4 steps) to 5.4 min (5 steps) on 16 vCPUs, summing to 17 min."]}}